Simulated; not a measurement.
{"series": "Loss of a proton from Au(I) with 1 × malonate, at a net charge of q", "what_changes": "the net charge q, by protons", "about": "These values are gathered from the members' own records, and the series may have further members that aren't given here. A pair of members is compared in the methods that have both. The methods disagree on it if two put it in opposite orders, each by more than any stated margin, and it's otherwise too close to tell if one is within that margin. Signs are counted likewise. A percentage is null where the mean size is within the margin. Agreement between methods doesn't show that they're right.", "quantities": [{"quantity": "pKa, with 12 outer waters", "methods_and_checks": ["Single points in def2-TZVPD and SMD water, with any CCSD(T) in a local approximation (DLPNO) and near its basis limit, on B3LYP-D4's structures and vibrations of the lowest forms that a learned potential proposed, at 25 °C. Any CCSD(T) has ωB97M-V's outer waters. All methods share their arrangements, which scatter by about 6 kJ/mol a solute, so small differences between members may be chance. Against 183 pKa values of complexes and oxoacids that were measured, or follow from measured constants, ωB97M-V's values with 12 outer waters were 1.6 powers of ten off on average (26% of their mean size), with a mean error of −0.3. The other methods' average misses were: PBE0-D3(BJ) 2.2, r²SCAN-D4 2.6, CCSD(T) 2.1 (on 81). Between like-charged cases that differ only in the ion or the ligand, the 1548 changes were off by 55% of their measured mean size, and 90% of the 1221 of a power of ten or more had the right sign. Within one oxidation state, the 563 changes were off by 80% of their measured mean size, and 85% of the 362 of a power of ten or more had the right sign. The check of ωB97M-V, whose marks were 2 powers of ten, 50% and 85%, was missed. "], "members": [{"member": "q = 0", "note": "[Au(C₃H₃O₄)(H₂O)] ⇌ [Au(C₃H₃O₄)(OH)]⁻ + H⁺.", "ωB97M-V": 5.7, "PBE0-D3(BJ)": 4.9, "r²SCAN-D4": 3.7, "CCSD(T)": 5.2}, {"member": "q = −1", "note": "[Au(C₃H₃O₄)(OH)]⁻ ⇌ [Au(C₃H₂O₄)(OH)]²⁻ + H⁺.", "ωB97M-V": 2.7, "PBE0-D3(BJ)": 2.7, "r²SCAN-D4": 1.2, "CCSD(T)": 3.2}], "agreement": {"margin": 0.5, "all methods": {"on_each_member's_sign": {"agree": 2, "disagree": 0}, "on_each_pair's_order": {"agree": 1, "disagree": 0}}, "PBE0-D3(BJ) against ωB97M-V": {"on_each_member's_sign": {"agree": 2, "disagree": 0}, "on_each_pair's_order": {"agree": 1, "disagree": 0}, "mean_difference": -0.4, "mean_absolute_difference_as_percent_of_the_mean_size": 9.5, "mean_absolute_difference_in_changes_between_members_as_percent_of_their_mean_size": 26.7}, "r²SCAN-D4 against ωB97M-V": {"on_each_member's_sign": {"agree": 2, "disagree": 0}, "on_each_pair's_order": {"agree": 1, "disagree": 0}, "mean_difference": -1.75, "mean_absolute_difference_as_percent_of_the_mean_size": 41.7, "mean_absolute_difference_in_changes_between_members_as_percent_of_their_mean_size": 16.7}, "CCSD(T) against ωB97M-V": {"on_each_member's_sign": {"agree": 2, "disagree": 0}, "on_each_pair's_order": {"agree": 1, "disagree": 0}, "mean_difference": 0.0, "mean_absolute_difference_as_percent_of_the_mean_size": 11.9, "mean_absolute_difference_in_changes_between_members_as_percent_of_their_mean_size": 33.3}}}, {"quantity": "pKa, with no outer waters", "methods_and_checks": ["Single points in def2-TZVPD and SMD water, with any CCSD(T) in a local approximation (DLPNO) and near its basis limit, on B3LYP-D4's structures and vibrations of the lowest forms that a learned potential proposed, at 25 °C. Each species' form was chosen by ωB97M-V, allowing for outer waters, and so needn't be its lowest without them, or in another method. Against 184 pKa values of complexes and oxoacids that were measured, or follow from measured constants, ωB97M-V's values with no outer waters were 3.7 powers of ten off on average (61% of their mean size), with a mean error of −1.6. The other methods' average misses were: PBE0-D3(BJ) 3.7, r²SCAN-D4 3.6, LC-ωPBE-D3(BJ) 3.8, CCSD(T) 4.3 (on 98). Between like-charged cases that differ only in the ion or the ligand, the 1583 changes were off by 91% of their measured mean size, and 87% of the 1256 of a power of ten or more had the right sign. Within one oxidation state, the 564 changes were off by 118% of their measured mean size, and 85% of the 363 of a power of ten or more had the right sign. The check of ωB97M-V, whose marks were 2 powers of ten, 50% and 85%, was missed. "], "members": [{"member": "q = 0", "note": "[Au(C₃H₃O₄)(H₂O)] ⇌ [Au(C₃H₃O₄)(OH)]⁻ + H⁺.", "ωB97M-V": 3.8, "PBE0-D3(BJ)": 5.1, "r²SCAN-D4": 3.2, "LC-ωPBE-D3(BJ)": 6.2, "CCSD(T)": 5.0}, {"member": "q = −1", "note": "[Au(C₃H₃O₄)(OH)]⁻ ⇌ [Au(C₃H₂O₄)(OH)]²⁻ + H⁺.", "ωB97M-V": 7.8, "PBE0-D3(BJ)": 11.1, "r²SCAN-D4": 9.9, "LC-ωPBE-D3(BJ)": 10.8, "CCSD(T)": 9.9}], "agreement": {"margin": 0.5, "all methods": {"on_each_member's_sign": {"agree": 2, "disagree": 0}, "on_each_pair's_order": {"agree": 1, "disagree": 0}}, "PBE0-D3(BJ) against ωB97M-V": {"on_each_member's_sign": {"agree": 2, "disagree": 0}, "on_each_pair's_order": {"agree": 1, "disagree": 0}, "mean_difference": 2.3, "mean_absolute_difference_as_percent_of_the_mean_size": 39.7, "mean_absolute_difference_in_changes_between_members_as_percent_of_their_mean_size": 50.0}, "r²SCAN-D4 against ωB97M-V": {"on_each_member's_sign": {"agree": 2, "disagree": 0}, "on_each_pair's_order": {"agree": 1, "disagree": 0}, "mean_difference": 0.75, "mean_absolute_difference_as_percent_of_the_mean_size": 23.3, "mean_absolute_difference_in_changes_between_members_as_percent_of_their_mean_size": 67.5}, "LC-ωPBE-D3(BJ) against ωB97M-V": {"on_each_member's_sign": {"agree": 2, "disagree": 0}, "on_each_pair's_order": {"agree": 1, "disagree": 0}, "mean_difference": 2.7, "mean_absolute_difference_as_percent_of_the_mean_size": 46.6, "mean_absolute_difference_in_changes_between_members_as_percent_of_their_mean_size": 15.0}, "CCSD(T) against ωB97M-V": {"on_each_member's_sign": {"agree": 2, "disagree": 0}, "on_each_pair's_order": {"agree": 1, "disagree": 0}, "mean_difference": 1.65, "mean_absolute_difference_as_percent_of_the_mean_size": 28.4, "mean_absolute_difference_in_changes_between_members_as_percent_of_their_mean_size": 22.5}}}]}